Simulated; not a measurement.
{"property": "migration barrier, by several methods", "host": "SnO2", "host_structure": "rutile", "defect": "interstitial N", "charge": 1, "unpaired_electrons": 2, "definition": "The highest point of the lowest path that was found on which the guest can travel without end in at least one direction, counted from the defect's lowest form (a form is a relaxed local minimum), at a fixed charge and spin. As for diffusion in equilibrium, the path needn't pass through that form, though a guest that starts there has to get out of it first. The guest may take a host atom's site while that atom stays beside it (within 3.3 Å for the lowest form, unless the path has a lower one, and about 4.7 Å on the way, or 0.3 Å more in the larger cell). It leaves out the energy to form the defect, and any trapping at others. That path is r²SCAN's, for travel along [1 -1 0]. A rough first look in r²SCAN tried the charges +3, +1, −1 and −3, and set aside −3, for which it had no lowest form that held its carriers. This one was taken as the lowest of the rest over part of the gap. It needn't be the stable one at a given Fermi level.", "in_every_method": "The structures are r²SCAN's, in fixed supercells on the host's r²SCAN lattice, and the other methods' values are at those. A method shares the doubts of those that it builds on. There is no zero-point, thermal or spin–orbit term, and the two functionals have no added dispersion term. The number of unpaired electrons is held. A charged cell has a uniform background, and no correction, which would nearly cancel in a barrier.", "check_against_measurements": "The only measured barriers of interstitials in oxides were of H, Li and He in TiO₂, SnO₂ and In₂O₃. The methods agreed far better with each other than with those. The search can miss a lower form or path, which no later method would mend, and a measured barrier can include trapping or be along a harder direction.", "methods": [{"method": "r²SCAN", "program": "dft", "how": "Plane-wave PAW DFT, on the host's r²SCAN lattice, with the supercell fixed and all atoms free. Forms were relaxed from many starts and joined by climbing-image elastic bands, in r²SCAN at 420 eV, in 72 sites with one mean-value k-point. The search then went on from its low forms and hops in 270 sites with one mean-value k-point. In all it took 177 relaxations and 120 bands in r²SCAN. r²SCAN's barrier is from single points on the deciding structures, at 520 eV with 2×2×2 k-points. Those runs were made earlier, and aren't among the times below.", "known_error": "It missed 5 measured barriers in oxides by 0.42 eV on average (at worst 1.16 too low).", "doubts": ["Some of these results are doubtful; see the notes after them."], "barrier_eV": 1.34, "notes_on_the_results": {"doubts": ["If the spin changes on the way, to 0 unpaired electrons, the barrier in r²SCAN could be as low as 1.06 eV. The crossing between the spins wasn't calculated.", "If the spin changes on the way, to 0 unpaired electrons, the barrier in HSE06 could be as low as 1.03 eV. The crossing between the spins wasn't calculated. That was in the earlier runs, in which HSE06 also relaxed the structures."]}}, {"method": "HSE06", "program": "dft", "how": "r²SCAN's value, plus the change from r²SCAN to HSE06 in self-consistent single points, in 72 sites at 520 eV with one mean-value k-point.", "known_error": "It missed 5 measured barriers in oxides by 0.44 eV on average (at worst 1.17 too low).", "barrier_eV": 1.74}, {"method": "RPA+ on r²SCAN's orbitals", "program": "dft", "how": "r²SCAN's value, plus the change from r²SCAN to exact exchange with random-phase correlation and a local short-range correction, evaluated once on r²SCAN's orbitals. That is for the whole cell of 72 sites at 500 eV, without the cores' correlation, at the one k-point (½, ½, 0).", "known_error": "It missed 5 measured barriers in oxides by 0.47 eV on average (at worst 1.16 too low). Another k-point moved its change by up to 0.24 eV in a test with a small gap, and by 0.03 or less in four others.", "barrier_eV": 1.25, "each_run_with_its_scf": ["22.2 minutes on 32 vCPUs, with 24 GiB", "21.7 minutes on 32 vCPUs, with 24 GiB"]}, {"method": "RPA+ on HSE06's orbitals", "program": "dft", "how": "HSE06's value, plus the change from HSE06 to exact exchange with random-phase correlation and a local short-range correction, evaluated once on HSE06's orbitals. That is for the whole cell of 72 sites at 500 eV, without the cores' correlation, at the one k-point (½, ½, 0).", "known_error": "It missed 5 measured barriers in oxides by 0.47 eV on average (at worst 1.16 too low). Other k-points moved its change by up to 0.05 eV in five hops in Si and Ge.", "barrier_eV": 1.32, "each_run_with_its_scf": ["25.9 minutes on 32 vCPUs, with 36 GiB", "30.8 minutes on 32 vCPUs, with 36 GiB"]}, {"method": "CCSD(T) embedded in RPA+", "program": "dft", "how": "The value in RPA+ on HSE06's orbitals, plus the change when coupled cluster with singles, doubles and perturbative triples replaces it for 20 electrons on and around 1 N and 2 O, in the same cell and at the same k-point. It keeps about 8 to 11 virtual natural orbitals for each occupied one, with an MP2 correction for more. The rest of the crystal stays in RPA+.", "known_error": "It missed 5 measured barriers in oxides by 0.46 eV on average (at worst 1.13 too low). A larger region or more virtual orbitals moved it by up to 0.03 eV in five simple closed-shell hops.", "barrier_eV": 1.43, "each_run_with_its_scf_and_rpa": ["42.9 minutes on 32 vCPUs, with 36 GiB", "41.6 minutes on 32 vCPUs, with 36 GiB"]}], "warnings_in_those_runs": {"correlation_precision": "With these settings, the correlated method runs partly below double precision."}, "structures": {"about": "r²SCAN's places in the smaller cell, in Å, of the atoms near the change, at the minimum and then at the saddle, where like atoms are paired by nearness. The saddle needn't lie beside the minimum, so the arrows needn't show a single hop, and an atom's periodic image may be nearer to the guest than the place that is shown. A star marks CCSD(T)'s region.", "unit_cell_ang": [[4.76, 0.0, 0.0], [0.0, 4.76, 0.0], [0.0, 0.0, 3.2]], "supercell_ang": [[9.52, 0.0, 0.0], [0.0, 9.52, 0.0], [4.76, 4.76, 9.601]], "atoms": ["N* 0.00 0.00 0.00 → 0.87 -1.16 -0.35", "O* -0.54 0.75 -0.85 → -0.15 0.38 -0.35", "O* 1.78 -2.61 -0.34 → 1.88 -2.70 -0.35", "Sn 1.02 1.42 -2.12 → 0.89 1.28 -1.98", "Sn 1.00 1.32 1.39 → 0.89 1.28 1.28", "Sn -1.68 -1.40 -0.33 → -1.63 -1.19 -0.35", "O -0.46 2.85 -2.01 → -0.58 2.70 -1.96", "O 2.37 -0.19 1.28 → 2.38 -0.18 1.24", "O -0.67 -2.19 1.27 → -0.65 -2.14 1.24", "O -0.59 -2.07 -1.92 → -0.65 -2.14 -1.94", "O 2.28 -0.19 -1.94 → 2.38 -0.18 -1.94", "Sn 3.24 -1.15 -0.35 → 3.37 -1.13 -0.35", "O -2.52 -0.34 -1.92 → -2.44 -0.23 -1.96", "O 1.77 2.11 -0.35 → 1.78 2.15 -0.35", "O -2.44 -0.27 1.21 → -2.44 -0.23 1.26", "O -0.03 0.36 -3.55 → -0.04 0.29 -3.53", "O -2.96 2.14 -0.37 → -2.96 2.16 -0.35", "O -0.55 2.67 1.24 → -0.58 2.70 1.25", "O -0.03 0.32 2.87 → -0.04 0.29 2.83", "Sn 0.87 -3.55 -1.95 → 0.84 -3.59 -1.98", "Sn 0.88 -3.56 1.26 → 0.84 -3.59 1.28", "Sn -1.50 3.61 -0.37 → -1.52 3.61 -0.35"]}, "run_times": ["r²SCAN single point, in the DFT code, 2 runs (73 atoms): 13 s each on 16 vCPUs (AMD EPYC).", "HSE06 single point, in the DFT code, 2 runs (73 atoms): 65 to 74 s each on 16 vCPUs (AMD EPYC).", "RPA+ single point on r²SCAN's orbitals, in the DFT code, 2 runs (73 atoms): 1,305 to 1,331 s each on 32 vCPUs (AMD EPYC).", "RPA+ single point on HSE06's orbitals, in the DFT code, 2 runs (73 atoms): 1,552 to 1,846 s each on 32 vCPUs (AMD EPYC).", "CCSD(T) within RPA+ single point on HSE06's orbitals, in the DFT code, 2 runs (73 atoms): 2,495 to 2,577 s each on 32 vCPUs (AMD EPYC)."]}